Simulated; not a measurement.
{"formula": "Pt2Ag5Au4", "space_group": "P2/m", "property": "optical response and colour of a metal", "method": {"name": "r²SCAN", "program": "dft", "known_error": "In our tests on 21 metals, its reflectance near 633 nm missed the measured one by 4 percentage points in the median, but by 19 to 28 in copper, TiN and AuAl₂, and in an earlier test by 38 in VN."}, "notes": ["The spectrum is that of independent particles, without local fields or spin–orbit coupling. The free electrons' damping isn't calculated, but taken as 0.1 eV. The transitions between bands are smeared by 0.1 eV, and their lifetimes, which would smooth peaks and dips, are left out.", "A reflectance is a flat surface's at normal incidence, and the colour is that of its mirror reflection in daylight. They and ε are means over polarisations. The film is free-standing and has that mean ε, and the sunlight is AM1.5G. The sphere is far smaller than the wavelength, and a value for a range is a mean over photon energy.", "r²SCAN puts the filled d bands of Ag and Au too high, so any transitions from them begin too low, in a true metal by some tenths of an eV.", "The lowest plasmon is taken as the first energy at which ε₁ rises through zero with an ε₂ under 2, or under 5 if that zero is sharp."], "structure": {"cell": {"a": 7.35, "b": 2.82, "c": 9.272, "beta": 94.85}, "sites": [["Pt", "2m", 0.4323, 0, 0.363], ["Ag", "1a", 0, 0, 0], ["Ag", "2m", 0.0561, 0, 0.3086], ["Ag", "2m", 0.3142, 0, 0.8443], ["Au", "2n", 0.2264, 0.5, 0.5676], ["Au", "2n", 0.3165, 0.5, 0.1141]], "relaxed_in": "r²SCAN", "starting_structure": "a calculated one from the Alexandria database"}, "values": {"unscreened_plasma_energy_of_free_electrons_eV": 5.75, "least_unscreened_plasma_energy_over_polarisations_eV": 4.04, "polarisation_of_plasmon_and_onset": "in the direction in which the crystal conducts best", "lowest_plasmon_eV": null, "interband_onset_eV": null, "reflectance_percent": {"450 nm": 57, "550 nm": 63, "633 nm": 64, "650 nm": 65}, "permittivity_at_633_nm": {"ε1": -9.6, "ε2": 17}, "interband_ε2": {"0.5 eV": 47, "0.75 eV": 37, "1 eV": 38, "1.25 eV": 28, "1.5 eV": 22, "2 eV": 16, "3 eV": 8.3, "5 eV": 4.8}, "plasmonic_quality_−ε1/ε2_at_633_nm": 0.56, "colour_CIELAB": {"L*": 83, "a*": -1, "b*": 5, "C*": 5}, "sunlight_absorbed_by_an_opaque_piece_percent": 32, "daylight_through_a_10_nm_film_percent": 28, "width_of_hyperbolic_range_eV": 0.0, "absorption_of_a_small_sphere_in_water_um2_per_um3": {"400 to 700 nm": 22, "700 to 1350 nm": 4.4}, "mean_interband_ε2_from_800_to_2500_nm": 34}, "ground_state": {"method": "r²SCAN", "program": "dft", "energy_above_hull_meV_per_atom": 74, "magnetic_order": "none"}, "notes_on_the_results": {"notes": ["The free electrons' plasma energy is 5.75 eV (7.6 along b, 5.0 at 19° from c and 4.0 at 15° from a). The plasmon is given for light polarised in the direction in which the crystal conducts best. That polarisation's ε₁ first rises through zero at 6.31 eV, but with an ε₂ of 3.6 that is too damped to count as a plasmon. With such a loss a zero counts only if its width is under a fifth of its energy, and this one's width is more than that energy. That polarisation has no plasmon up to 24 eV.", "For light polarised in the direction in which the crystal conducts best, the ε₂ of the transitions between bands is already over 1 at 0.3 eV, the lowest energy that is looked at, so no onset is given.", "At 633 nm, depending on the polarisation, the reflectance runs from 60 to 67%, a contrast of 7 points.", "The absorption of a small sphere of it in water has no strong, clear peak between 0.5 and 5 eV, but rises to 84 μm² per μm³ by 5 eV. The sphere's plasmon needs ε₁ near −3.5 and a small ε₂.", "From 5.72 eV to 6.31 eV, ε₁ is negative for one polarisation and positive for another. But to count as hyperbolic it has to be larger in size than ε₂ in both, and no such range is 0.05 eV wide. Within that stretch it comes nearest at 5.91 eV, where ε is −0.20 + 3.8i along b and 0.21 + 3.8i along c."]}, "run_times": {"this_property": ["r²SCAN single point with independent-particle optics (11 atoms, 320 k-points, 160-point k-mesh for the optics, 174 bands, k·p interpolation between the k-points): 58 s on 16 vCPUs (Intel Xeon)."]}}